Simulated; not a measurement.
{"formula": "Pd12Cu6Sn", "space_group": "R-3", "property": "plasma frequency and Fermi velocity", "method": {"name": "r²SCAN", "program": "The DFT code and BoltzTraP2 26.3.1", "known_error": "In our tests on 28 metals, its plasma frequencies missed the measured ones by 13% in the median and were mostly too high, most of all in the magnets Fe and FeSn, at 1.7 and 2.6 times the measured."}, "notes": ["The sums over the Fermi surface are at 300 K, without spin–orbit coupling. The plasma frequency is Drude's, unscreened. All electrons are taken to have one mean free path λ, which isn't calculated. Correlations that make electrons heavier are left out."], "caution": "Some of these results are doubtful; see the notes after them.", "values": {"plasma_frequency_eV": 3.76, "rms_fermi_velocity_1e5_m_per_s": 3.7, "resistivity_times_mean_free_path_1e-16_ohm_m2": 16.2, "lowest_plasma_frequency_eV": 3.31, "highest_plasma_frequency_eV": 4.52, "resistivity_times_mean_free_path_along_best_axis_1e-16_ohm_m2": 11.5, "resistivity_times_mean_free_path_along_worst_axis_1e-16_ohm_m2": 20.4}, "structure": {"cell": {"a": 11.825, "c": 6.676}, "sites": [["Pd", "18f", 0.0128, 0.1421, 0.6628], ["Pd", "18f", 0.065, 0.5596, 0.6716], ["Cu", "18f", 0.0339, 0.2804, 0.3295], ["Sn", "3a", 0, 0, 0]], "relaxed_in": "r²SCAN", "starting_structure": "a calculated one from the Alexandria database"}, "ground_state": {"method": "r²SCAN", "program": "dft", "energy_above_hull_meV_per_atom": 31, "magnetic_order": "none"}, "notes_on_the_results": {"notes": ["The plasma frequency is 3.31 eV in the ab plane and 4.52 along c, with a root mean square of 3.76. On their own k-mesh, these sums have 0.56 states per eV and atom at the Fermi level.", "The resistivity times λ is 20.4 × 10⁻¹⁶ Ω m² in the ab plane and 11.5 along c, with a harmonic mean of 16.2.", "A check of the slopes at some points suggests that the interpolation makes the plasma frequency about 5% too low."]}, "run_times": {"this_property": ["r²SCAN single point with band energies, 40 runs (19 atoms, 200 k-points): from 17 s (bands at 60 k-points) to 3.8 min (bands at 390 k-points) on 16 vCPUs, summing to 56 min.", "BoltzTraP2, band interpolation and Boltzmann transport, 4 runs (19 atoms, 12 bands): from 5 s (60 irreducible k-points) to 11 s (1,170 irreducible k-points) on 4 vCPUs (AMD EPYC), summing to 31 s.", "BoltzTraP2, band interpolation and Boltzmann transport, 2 runs (19 atoms, 12 bands): 35 s (3,299 irreducible k-points) and 7.3 min (10,451 irreducible k-points) on 32 vCPUs (AMD EPYC).", "Together these used 19 vCPU-hours."]}}